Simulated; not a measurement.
{"material": "amorphous As₃₁Ge₂₇Te₄₂", "nominal_atomic_percent": {"As": 31.0, "Ge": 27.0, "Te": 42.0}, "how_its_cells_were_made": "A learned potential (a NEP) cooled 6 melts of about 100 atoms (starting temperature 1200 K) at 0.7 K/ps, under 0.3 GPa, and another, PET-MAD, annealed them. VASP, in r²SCAN+rVV10 without spin, then relaxed each glass's atoms and volume at 0 K. The melts were cooled under a load, which was chosen to bring six trial glasses near their measured densities. So fast a quench leaves more disorder than a real glass has, and the composition may really crystallise or unmix.", "cells": 6, "density": {"method": "The volume that VASP's r²SCAN+rVV10 gave after the learned potential's quench.", "known_error": "It was about 4% under the measured density in 32 chalcogenide glasses and films.", "g_per_cm3": 5.23}, "thermal_conductivity": {"method": "Calculated by the harmonic theory of Allen and Feldman, in r²SCAN+rVV10 without spin, by our plane-wave PAW DFT code. That relaxed each cell's atoms again at its volume, to 0.003 eV/Å, and found its force constants by perturbation theory, at 300 eV and Γ. They were interpolated to 4×4×4 wavevectors, with the long-ranged forces of the Born charges. Those forces are left out in cells 1, 2, 4 and 5, where the filled and empty levels at that k-point, which may be a defect's, lie within 0.5 eV, and the levels there are smeared by 0.05 eV. A mode's diffusivity sums its couplings to the others by the heat flux, and we gave that sum's delta function a Gaussian's standard deviation of 0.35 to 0.38 meV, which is four spacings of the lower half of the modes. The modes have Bose–Einstein statistics, and the structure is frozen at every temperature. Anharmonicity, the long free paths of sound waves, any electrons' heat and a film's interfaces are left out.", "known_error": "It usually reads low, and it failed its check on changes. For about 35 chalcogenide glasses and films at room temperature, it gave a median of about 0.75 of the measured value, and 0.6 to 1.15 for eight in ten. Most bulk selenides read about 0.7, as did Ge₂Sb₂Te₅, the best-measured film, while one laboratory's films and two Te-rich glasses mostly read high. It followed the changes among bulk Ge–Ga–Se glasses, but among like tellurides it did worse than assuming none. Other temperatures are unchecked, and many such glasses soften or crystallise below 600 K.", "numerical_tests": "In tests on about ten chalcogenide cells, another k-point moved the value at 300 K by up to 4%, and the recommended 500 eV by about 1% at most. Leaving out the Born charges' forces lowered it by 2 to 6%. VASP's force constants, with our own sum, gave 7% more in one cell. Twice the atoms moved GeSe₂'s by −1 ± 3%.", "at_300_k_w_per_m_k": 0.142, "its_standard_error_over_the_cells": 0.004, "by_cell_at_300_k_w_per_m_k": {"1": 0.149, "2": 0.126, "3": 0.148, "4": 0.137, "5": 0.155, "6": 0.135}, "thermal_diffusivity_at_300_k_mm2_per_s": 0.109, "by_temperature_w_per_m_k": {"100 K": 0.131, "150 K": 0.137, "200 K": 0.14, "250 K": 0.141, "300 K": 0.142, "400 K": 0.143, "500 K": 0.143, "600 K": 0.143}}, "minimum_thermal_conductivity": {"method": "Cahill and Pohl's formula, for comparison, with the speeds of sound from Voigt's averages of VASP's r²SCAN+rVV10 elastic constants. For those a learned potential proposed how the ions follow a strain.", "known_error": "It reads high. For about 35 chalcogenides, the value at 300 K was a median 1.3 times the measured one, and 1.1 to 2.1 for eight in ten. Such cells' Young's moduli average about 14% under the measured ones, so the speeds are probably a little low.", "longitudinal_and_transverse_speeds_km_per_s": [2.49, 1.36], "at_300_k_w_per_m_k": 0.29, "at_high_temperature_w_per_m_k": 0.3}, "thermodynamics": {"method": "Our harmonic sums over the same r²SCAN+rVV10 modes of our DFT code, at constant volume.", "known_error": "They weren't checked against measurements. They leave out anharmonicity, expansion, the glass transition and the configurational entropy.", "heat_capacity_j_per_g_k": {"100 K": 0.191, "150 K": 0.222, "200 K": 0.237, "250 K": 0.244, "300 K": 0.248, "400 K": 0.253, "500 K": 0.255, "600 K": 0.256}, "vibrational_entropy_at_300_k_j_per_k_and_mole_of_atoms": 43.3, "zero_point_energy_mev_per_atom": 23.7}, "vibrations": {"method": "Our sums over the same harmonic r²SCAN+rVV10 modes and Allen–Feldman diffusivities of our DFT code, with the cells pooled. A participation ratio is 1 where all atoms share a mode's energy equally.", "known_error": "They weren't checked against measurements. In four cells of various glasses, VASP's wavenumbers agreed within about 5 cm⁻¹ (root mean square). So small a cell describes the lowest band poorly, and overstates a localised mode's participation ratio.", "columns": ["per cent of the modes", "their mean diffusivity in mm²/s", "per cent of the conductivity at 300 K", "their mean participation ratio at Γ", "per cent of the infrared intensity at Γ, by the Born charges of cells 3 and 6"], "by_wavenumber_per_cm": {"0 to 20": [2.3, 0.502, 10.9, 0.3, 0.4], "20 to 40": [9.1, 0.289, 25.1, 0.4, 3.3], "40 to 60": [12.9, 0.203, 24.9, 0.42, 4.7], "60 to 80": [12.9, 0.15, 18.4, 0.44, 7.5], "80 to 100": [9.9, 0.103, 9.7, 0.4, 6.2], "100 to 120": [5.2, 0.05, 2.4, 0.24, 5.5], "120 to 140": [5.2, 0.026, 1.2, 0.16, 7.1], "140 to 160": [5.1, 0.021, 1.0, 0.13, 11.0], "160 to 180": [4.5, 0.017, 0.7, 0.1, 8.9], "180 to 200": [8.2, 0.021, 1.5, 0.13, 14.9], "200 to 220": [8.6, 0.024, 1.8, 0.15, 12.9], "220 to 240": [8.5, 0.022, 1.6, 0.15, 9.9], "240 to 260": [5.3, 0.014, 0.6, 0.1, 5.3], "260 to 280": [2.1, 0.006, 0.1, 0.04, 2.3], "280 to 300": [0.1, 0.001, 0.0, 0.03, 0.0]}}, "run_times": ["r²SCAN+rVV10 relaxation, perturbation theory and Allen–Feldman sums in our DFT code, 4 runs (97 to 103 atoms): 838 to 2,779 s each on 16 vCPUs (AMD EPYC).", "r²SCAN+rVV10 relaxation, perturbation theory with a field and Allen–Feldman sums in our DFT code, 2 runs (97 to 103 atoms): 1,077 to 3,017 s each on 16 vCPUs (AMD EPYC)."]}